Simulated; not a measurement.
{"property": "adsorption energy", "adsorbate": "H2S", "adsorbate_name": "hydrogen sulfide", "adsorbate_formula": "H2S", "surface": "bare β-Ga₂O₃(010)", "series": ["Adsorption of the hydrides of Si, P, S and Cl on bare β-Ga₂O₃(010), changing the element", "Adsorption of H2S on bare oxides, changing the oxide", "Adsorption of H2S on β-Ga₂O₃(010), changing how the surface is ended"], "definition": "The energy of the slab with one adsorbate, less those of the relaxed clean slab and the free adsorbate, so that a negative one means binding. It has no zero-point, thermal or spin–orbit term.", "method": "Plane-wave PAW DFT, with a dipole correction and Gaussian smearing of 0.01 eV, extrapolated to none. r²SCAN+rVV10 relaxed the slabs at a cutoff of 570 eV with the Γ point. rev-vdW-DF2, RPBE-D3, HSE06-D3 and ωB97M-V are self-consistent single points on those structures, at 510 eV (570 for ωB97M-V). D3 is the dftd3 library's, with zero damping for RPBE and Becke–Johnson damping for HSE06. The free adsorbate is in a box, at Γ. The DFT code's cutoffs are the middle of a smooth edge, and its single points have its search for lower electronic states. The slab's runs have no spin, and that with the adsorbate was tested for a magnetic state.", "slab": "The slab was cut from the bulk crystal, with 6 planes, of which the lowest 2 are held. Its back is bare and relaxed. Its cell has 48 Ga and 72 O, and one adsorbate on one side, which is 0.73 per nm².", "search": "The learned potential PET-MAD with D3 proposed poses from 80 starts and 24 further moves, and a second search proposed other sites for a product. DFT took a few steps in 16 trials, and went on to relax 8. The search was for the whole molecule, and didn't look for its reactions, whose products may lie much lower. Starts were put in contact, so a barrier may lie between the gas and a structure here.", "known_errors": "Against 25 measured energies of small molecules on bare MgO, TiO₂ and ZnO, r²SCAN+rVV10 passed our check. It missed them by 0.12 eV on average (20% of their mean), always binding too strongly, and changes between like cases by 0.08 eV (23%). The other methods' errors in the energies were 9% in rev-vdW-DF2, 17% in RPBE-D3, 24% in HSE06-D3 and 19% in ωB97M-V. None of those adsorbates had S, so this case counts as unchecked. In 76 adsorptions of molecules on silicon and, less often, its oxide and nitride, mostly weak ones, the mean differences from our values corrected to CCSD(T) were 8% (0.05 eV) for r²SCAN+rVV10, 10% for rev-vdW-DF2, 12% for ωB97M-V, 15% for RPBE-D3 and 17% for HSE06-D3. In 70 random cases, two searches that were at least as thorough as this one differed by over 0.05 eV in five (by up to 1.2 eV, or about 50%), and in a sixth only one of them found a minimum with the molecule whole. So a lower structure is missed in a few per cent or more. In 25 cases, 1.3 to 2 times the area moved the energy by 0.02 eV on average (1%), and 0.19 at most. In 27 cases on nine crystalline faces, a slab half as thick again moved it by 0.01 eV on average (1%) and 0.08 at most, but on rutile TiO₂(110) the thickness moved it by up to 0.3 eV (12%).", "notes": ["The energies here count from a higher, metastable form."], "adsorption_energy_eV": {"r²SCAN+rVV10": -1.07, "rev-vdW-DF2": -0.95, "RPBE-D3": -0.84, "HSE06-D3": -1.05, "ωB97M-V": -0.9}, "agreement": "The 5 functionals agree on the sign. They span 0.23 eV, or 21% of r²SCAN+rVV10's value.", "lower_product_from_another_start": {"about": "So in r²SCAN+rVV10 the whole adsorbate is at best metastable. The barrier to this wasn't calculated and may be high, and other products may lie lower.", "binding": "It is split into SH (bonded to the surface's Ga) and H (bonded to the surface's O). Within the adsorbate 1 S–H bond opened. Within the slab 1 Ga–O bond formed.", "energy_from_the_same_zero_eV": {"r²SCAN+rVV10": -2.76, "rev-vdW-DF2": -2.46, "RPBE-D3": -2.35, "HSE06-D3": -2.82, "ωB97M-V": -2.72}}, "log10_of_the_desorption_rate_per_s": {"about": "Only an estimate, which takes the binding energy for the barrier. Its prefactor of 1e15 per second is assumed, and could be off by two or three powers of ten. Each 0.1 eV of error in the energy is about another, and r²SCAN+rVV10 mostly binds too strongly, so the true rate is probably higher, and may lie outside the range. A reaction may come first.", "150 °C": {"r²SCAN+rVV10": 2, "range_over_the_functionals": [2, 5]}, "300 °C": {"r²SCAN+rVV10": 6, "range_over_the_functionals": [6, 8]}}, "in_r²SCAN+rVV10": {"geometry": {"about": "A bond here is a distance within 0.4 Å of the sum of two covalent radii, or 0.3 Å with H.", "binding": "Its S is bonded to 1 Ga of the surface. It donates 2 hydrogen bonds.", "bonds_to_the_surface": {"adsorbate S (which had bonds to 2 H) to surface Ga (which had bonds to 4 O)": {"ang": [2.44], "bond_index_ICOBI": [0.55]}}, "hydrogen_bonds_ang": [{"adsorbate S–H···O": 1.76}, {"adsorbate S–H···O": 1.83}], "height_of_its_lowest_S_over_the_outermost_O_ang": 1.88, "its_most_changed_bonds_free_and_adsorbed_ang": {"S–H": [[1.341, 1.387], [1.341, 1.377]]}, "angles_free_and_adsorbed_deg": {"at its bonded S": [[91.9], [93.2]]}, "largest_move_in_the_slab_but_for_H_ang": {"Ga": 0.19}, "shortest_distance_to_its_periodic_images_ang": 10.27}, "parts_of_the_energy_eV": {"straining_the_slab": 0.39, "straining_the_adsorbate": 0.04, "joining_the_two_in_those_shapes": -1.5}, "rVV10's_term_within_the_whole_eV": -0.19, "bader_charges_e": {"net_on_the_adsorbate's_atoms": 0.14, "at_its_closest_bonds_before_and_after": {"adsorbate S (which had bonds to 2 H)": [0.06, -0.24], "surface Ga (which had bonds to 4 O)": [1.92, 1.87]}}, "dipole_of_the_free_adsorbate_debye": 1.01, "shift_of_the_vacuum_level_on_adsorption_eV": -0.16, "vibrations": {"about": "Harmonic and unscaled. The slab is fixed but for atoms bonded to the adsorbate (unless 6.5 or more times as heavy as their partner), so some modes are partly the slab's. The zero-point change is with all of it fixed. The adsorbed list has only modes with over 12% of their kinetic energy on the adsorbate. Modes against the surface are rough, and those under 100 cm⁻¹ aren't listed.", "free_per_cm": [2717, 2702, 1202], "adsorbed_per_cm": [2279, 2146, 1223, 738, 706, 470, 263, 183, 111, 104], "change_of_zero_point_energy_on_adsorption_eV": 0.08}, "structure": {"about": "In Å, from the slab's nearest atom, with z along the outward normal.", "cell_ang": [[11.595, 0.0, 0.0], [-2.913, 11.854, 0.0], [0.0, 0.0, 25.0]], "adsorbate": ["S -1.55 1.91 1.87", "H -0.81 2.92 1.31", "H -0.79 0.92 1.27"], "nearest_atoms_of_the_slab": ["O 0.00 0.00 0.00", "O -0.17 4.08 0.03", "Ga -2.81 1.84 -0.23", "O -2.81 3.82 -0.11", "O -2.91 0.03 -0.04", "Ga 0.03 1.05 -1.50", "Ga -1.35 4.15 -1.45", "O -1.49 2.13 -1.62", "Ga 1.45 4.54 -0.36", "Ga 0.04 -1.74 -0.40"]}}, "orbital_levels_from_the_vacuum_eV": {"about": "A thin slab's edges differ from a thick crystal's, and may be those of either face. An empty level within 1.2 eV of the vacuum is left out.", "r²SCAN+rVV10": {"clean_slab_over_the_whole_zone": {"highest_filled": -6.41, "lowest_empty": -4.49}, "free_adsorbate": {"highest_filled": -6.54}, "with_the_adsorbate_on_the_mesh": {"highest_filled": -6.25, "lowest_empty": -4.3, "shares_of_those_on_the_adsorbate": [0.01, 0.01]}}, "HSE06": {"clean_slab_over_the_whole_zone": {"highest_filled": -7.19, "lowest_empty": -4.08}, "free_adsorbate": {"highest_filled": -7.17}, "with_the_adsorbate_on_the_mesh": {"highest_filled": -7.03, "lowest_empty": -3.9, "shares_of_those_on_the_adsorbate": [0.01, 0.01]}}}, "runs_below": "They are those on the slab with its adsorbate, and any that ran out of memory. The references' had like inputs, and are left out with their warnings. The first steps were stopped after six on purpose, which the DFT code can call a failure.", "run_times": ["search for poses with the learned potential PET-MAD-S 1.6.0 and D3 (123 atoms): 981 s on 16 vCPUs (AMD EPYC).", "r²SCAN+rVV10 first steps from several poses in the DFT code, 5 runs (123 atoms): 149 to 339 s each on 8 vCPUs (AMD EPYC).", "r²SCAN+rVV10 relaxation, 7 runs (123 atoms): 222 to 371 s each on 8 vCPUs (AMD EPYC, Intel Xeon).", "relaxations with a learned potential, and not DFT (123 atoms): 25 s on one shared H100.", "r²SCAN+rVV10 forces at displaced structures, for vibrations, in the DFT code (123 atoms): 679 s on 8 vCPUs (AMD EPYC).", "r²SCAN+rVV10 single point, 2 runs (123 atoms): 125 to 207 s each on 8 vCPUs (AMD EPYC).", "rev-vdW-DF2 and RPBE single points, 2 runs (123 atoms): 49 s each on 8 vCPUs (AMD EPYC).", "HSE06 single point, 2 runs (123 atoms): 14 to 17 s each on one H200.", "ωB97M-V single point, 2 runs (123 atoms): 24 s each on one H200."]}